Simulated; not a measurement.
{"formula": "PbS", "space_group": "P6_3/mmc", "property": "orbital make-up of the electronic states", "method": {"name": "r²SCAN+rVV10, with Löwdin's projections of the states", "program": "our DFT code", "known_error": "In our tests on 61 crystals, our DFT code and VASP agreed within 0.05 eV on a centre and 1 point on a share nine times in ten, but another choice of orbitals often changes a share by 10 to 60% of itself, and typically moves a centre by 0.1 eV, or by 0.3 for an early metal's d and 0.7 for a metal's p."}, "notes": ["Our DFT code projects the states on free atoms' orbitals, made orthogonal by Löwdin's method, and our own script averages over energy, so counts and shares are approximate.", "A shell's centre is the mean energy of the middle 80% of its filled states, over all its element's atoms, and its marks are the means around their 10% and 90% points. Its count includes its share of the bonds, so a formally empty shell has one too.", "Energies are from the valence-band top, and states are counted down to −17 eV. A shell may have gaps between its marks, so its centre is a mean and needn't be a level. Weight in a distant band can pull a mark far out, and the centre too.", "The shares of the highest filled and the lowest empty state are means over any states that are degenerate with them. Those within 0.3 eV can differ, since a flatter band nearby can outweigh that state.", "The rest of the states lies in shells that aren't named, such as most elements' outer s, or in no orbital, as between the atoms.", "These states are calculated without spin–orbit coupling, which would split Pb 6p, and could mix or swap the make-up of the band edges.", "The remaining notes are on the crystal's structure and ground state.", "Without spin–orbit coupling, the gap in r²SCAN+rVV10 of a compound of Pb, Bi or Po can be far wider than the real one, as it is in PbTe and Bi₂Te₃.", "With spin–orbit coupling a gap in r²SCAN+rVV10 is usually too narrow, so it needn't be nearer the real one than the gap without."], "values": {"filled_shells": {"Pb 6s": {"electrons_per_atom": 1.9, "centre_eV": -8.0, "lower_mark_eV": -10.5, "upper_mark_eV": -2.2}, "Pb 6p": {"electrons_per_atom": 1.5, "centre_eV": null, "lower_mark_eV": null, "upper_mark_eV": -2.4}, "S 3p": {"electrons_per_atom": 4.7, "centre_eV": -3.18, "lower_mark_eV": -6.1, "upper_mark_eV": -1.6}}, "shares_within_0.3_eV_of_the_valence_band_top_percent": {"S 3p": 65, "Pb 6s": 27, "Pb 6p": 7, "the rest": 2}, "shares_within_0.3_eV_of_the_conduction_band_bottom_percent": {"Pb 6p": 73, "S 3p": 5, "Pb 6s": 1, "the rest": 22}, "shares_of_the_highest_filled_state_percent": {"S 3p": 71, "Pb 6s": 29}, "shares_of_the_lowest_empty_state_percent": {"Pb 6p": 77, "the rest": 23}}, "structure": {"cell": {"a": 4.092, "c": 7.317}, "sites": [["Pb", "2a", 0, 0, 0], ["S", "2c", "1/3", "2/3", 0.25]], "relaxed_in": "r²SCAN+rVV10", "starting_structure": "a calculated one from the Open Quantum Materials Database"}, "ground_state": {"method": "r²SCAN+rVV10", "program": "our DFT code", "energy_above_hull_meV_per_atom": 68, "magnetic_order": "none"}, "notes_on_the_results": {"notes": ["Part of Pb 6p lies far down, among the s bands, which pull its lower mark down to −13.4 eV, and can pull its centre too, which comes out at −5.20 eV, so neither is given as a value.", "The remaining notes are on the crystal's structure and ground state.", "The crystal lies 68 meV per atom above another structure of this formula, a measured one (COD 9013402) in space group Fm-3m."]}, "run_times": {"this_property": ["Our DFT code, r²SCAN+rVV10 single point with density of states (4 atoms, 256 k-points, 2,048-point k-mesh for the density of states): 12 s on 4 vCPUs (AMD EPYC)."]}}